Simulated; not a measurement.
{"formula": "CuCrS2", "space_group": "R3m", "property": "surface energy and band edges", "of": {"face": "(1 0 -1 4)", "terminations": ["S, with CrS at 0.18 Å beneath it as cut", "Cu, with CrS at 1.03 Å beneath it as cut"]}, "method": {"name": "r²SCAN on a slab", "program": "dft"}, "notes": ["The cut breaks 7.8 Cr–S (2.38 to 2.50 Å) and 7.8 Cu–S (2.37 Å) bonds per nm², besides 3.9 Cu–Cr (2.69 Å) contacts, for the two new faces together.", "The slab's two sides differ, so its energy and stress are their means, and any pair of numbers is in the order of the terminations.", "The slab is bare and stoichiometric. A learned potential (PET-OMat) chose its cut.", "The remaining notes are on the crystal's structure and ground state.", "r²SCAN can choose the wrong magnetic order, or give one to a crystal that really has none."], "caution": "Some of these results are doubtful; see the notes after them.", "structure": {"cell": {"a": 3.512, "c": 18.345}, "sites": [["Cu", "3a", 0, 0, 0], ["Cr", "3a", 0, 0, 0.1466], ["S", "3a", 0, 0, 0.4007], ["S", "3a", 0, 0, 0.8807]], "relaxed_in": "r²SCAN", "starting_structure": "a measured one from the Crystallography Open Database", "slab": {"atoms": 56, "thickness_A": 17.7, "surface_cell": {"a": 3.51, "b": 14.68, "gamma": 90.0}}}, "values": {"mean_surface_energy_J_per_m2": null, "ionisation_energy_eV": null, "electron_affinity_eV": null}, "ground_state": {"method": "r²SCAN", "program": "dft", "energy_above_hull_meV_per_atom": 10, "magnetic_order": "antiferromagnetic"}, "notes_on_the_results": {"notes": ["As cut, the slab has an electric field inside, from a polar cut or from charge that passes between its sides, and it wasn't relaxed. Another termination of this face needn't have one. Such a field tilts a slab's levels, and makes its energy depend on its thickness. So its figures are unreliable, and none is given as a value.", "The remaining notes are on the crystal's structure and ground state.", "Learned potentials relaxed some other structures of this formula and put them higher, and DFT didn't calculate them, so one may still be lower.", "Without a U, the gap in r²SCAN of a compound with moments on an open d shell can be several times too narrow."], "on_the_method": {"known_error": "None applies, since it gives no value."}}, "run_times": {"this_property": ["The learned potential PET-OMat, first guess at the structure, which DFT may not use (8 atoms): 8 s on 4 vCPUs (AMD EPYC).", "The learned potential PET-OMat, screening and relaxations of candidate slabs, 5 runs (at most 96 atoms): from 38 s (1 face) to 4.8 min (12 faces) on 16 vCPUs, summing to 10 min.", "r²SCAN single point, 26 runs (spin-polarised): from 17 s (8 atoms, 272 k-points) to 9.2 min (80 atoms, 45 k-points, cell with vacuum) on 16 vCPUs (AMD EPYC), summing to 71 min.", "r²SCAN single point, 4 runs (8 atoms, spin-polarised): from 27 s (224 k-points) to 37 s (300 k-points) on 4 vCPUs (AMD EPYC), summing to 2.1 min.", "r²SCAN relaxation in a fixed cell, 8 runs (spin-polarised, cell with vacuum): from 49 s (48 atoms, 8 k-points, 6 steps) to 7.2 min (72 atoms, 22 k-points, 7 steps) on 16 vCPUs (AMD EPYC), summing to 25 min.", "r²SCAN single point with band energies (72 atoms, 15 k-points, bands at 17 k-points, spin-polarised, cell with vacuum): 3.5 min on 16 vCPUs (AMD EPYC).", "r²SCAN single point with band energies, 2 runs (8 atoms, bands at 1 k-point, spin-polarised): 7 s (64 k-points) and 8 s (128 k-points) on 4 vCPUs (AMD EPYC).", "HSE06 single point with band energies (8 atoms, 64 k-points, bands at 4 k-points, spin-polarised): 29 s on 16 vCPUs (AMD EPYC).", "HSE06 single point, 3 runs (spin-polarised, cell with vacuum): from 5.9 min (48 atoms, 6 k-points) to 18 min (48 atoms, 12 k-points) on 16 vCPUs (AMD EPYC), summing to 38 min.", "Together these used 40 vCPU-hours.", "These runs were for 7 cuts of its faces together."]}}